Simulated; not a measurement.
{"formula": "FeNi3As2", "space_group": "P-1", "property": "Bader charges", "method": {"name": "r²SCAN, with Bader's analysis of the density", "program": "our DFT code", "known_error": "In our tests on over 100 crystals, our DFT code's and VASP's mean charges of an element differed by 0.01 e in the median, and by about 0.3 e at most, in perchlorates, where our DFT code's match a calculation with all the electrons."}, "notes": ["Sites are numbered by element in the order of the structure's list, and are given only where an element's atoms differ by 0.05 e or more.", "A Bader charge is not an oxidation state: in a salt it's usually smaller, and in an alloy it also counts how the atoms share the space.", "Our own script averages the atoms' charges, and gives any maximum of the density on a bond between two like atoms of a non-metal or metalloid to those atoms.", "Electrons between the atoms, as in an electride, count as an atom's unless the density has a maximum there.", "The remaining notes are on the crystal's structure and ground state.", "r²SCAN puts the magnetic metals Cr, Fe and Co too low in energy beside many of their compounds, so one that has been made can seem unstable, most of all where that element is among its competing phases.", "r²SCAN can give a metal moments that are too large, or that the real one lacks, and can choose the wrong order."], "caution": "The crystal's structure or ground state is in some doubt; see the notes after the results.", "values": {"mean_charges_e": {"Fe": 0.42, "Ni": 0.11, "As": -0.38}, "charges_of_unlike_sites_e": {"Ni1": 0.15, "Ni2": 0.04, "Ni3": 0.14}, "mean_basin_volumes_Å3": {"Fe": 10.1, "Ni": 11.1, "As": 15.9}}, "structure": {"cell": {"a": 5.055, "b": 5.16, "c": 6.547, "alpha": 69.77, "beta": 70.56, "gamma": 88.08}, "sites": [["Fe", "2i", 0.235, 0.4981, 0.002], ["Ni", "2i", 0.1406, 0.3825, 0.6621], ["Ni", "2i", 0.2508, 0.0008, 0.0027], ["Ni", "2i", 0.3646, 0.1171, 0.3307], ["As", "2i", 0.1237, 0.8829, 0.7192], ["As", "2i", 0.3833, 0.6274, 0.2738]], "relaxed_in": "r²SCAN", "starting_structure": "a calculated one from the Alexandria database"}, "ground_state": {"method": "r²SCAN", "program": "our DFT code", "energy_above_hull_meV_per_atom": 104, "magnetic_order": "antiferromagnetic"}, "notes_on_the_results": {"notes": ["The remaining notes are on the crystal's structure and ground state.", "The crystal's relaxation began in space group Ibam with 12 atoms in the primitive cell, and didn't keep that symmetry.", "Against the structure on which the magnetic orders were first compared, the lowest one's relaxation strains the crystal by up to 5.5% and shifts atoms by up to 0.28 Å."]}, "run_times": {"this_property": ["Our DFT code, r²SCAN single point with Bader charges (24 atoms, 336 k-points, spin-polarised): 6.0 min on 16 vCPUs (Intel Xeon)."]}}